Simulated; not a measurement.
{"formula": "YSc", "space_group": "Cm", "property": "altermagnetism and spin splitting", "method": {"name": "r²SCAN", "program": "dft", "known_error": "Its classing of a given order agreed with a second analysis for all 137 antiferromagnets in our tests, so it is as sure as the calculated order and structure."}, "notes": ["The remaining notes are on the crystal's structure and ground state.", "r²SCAN can give a metal moments that are too large, or that the real one lacks, and can choose the wrong order."], "caution": "The crystal's structure or ground state is in some doubt; see the notes after the results.", "values": {"is_altermagnet": false, "largest_spin_moment_within_a_sphere_μB": 0.3}, "structure": {"cell": {"a": 12.558, "b": 3.5, "c": 8.198, "beta": 104.33}, "sites": [["Y", "2a", 0, 0, 0], ["Y", "2a", 0.0482, 0, 0.6092], ["Y", "2a", 0.369, 0, 0.2786], ["Sc", "2a", 0.3162, 0, 0.6701], ["Sc", "2a", 0.6569, 0, 0.3402], ["Sc", "2a", 0.7188, 0, 0.9407]], "relaxed_in": "r²SCAN", "starting_structure": "a calculated one from the Alexandria database"}, "ground_state": {"method": "r²SCAN", "program": "dft", "energy_above_hull_meV_per_atom": 42, "magnetic_order": "antiferromagnetic", "kind_of_order_is_decided_in_this_method": false}, "notes_on_the_results": {"notes": ["In the calculated order, spins are opposed in all of the Sc1–Y2 pairs at 3.28 Å and in none of the Sc1–Sc3 pairs at 3.29 Å. An element's sites are numbered as they come in the structure. The real crystal's pattern can be another.", "It isn't an altermagnet, since a translation takes one spin's atoms to the other's, which makes the two spins' bands the same at every k-point. None of the orders that were searched is one.", "The remaining notes are on the crystal's structure and ground state.", "Another structure of this formula, one from Alexandria in space group Pmma, lies 11 meV per atom below the crystal.", "The magnetic order is undecided, since the lowest states are too close to rank with confidence."]}}